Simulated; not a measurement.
{"formula": "Co3Al4", "space_group": "R-3m", "property": "optical response and colour of a metal", "method": {"name": "r²SCAN", "program": "dft", "known_error": "In our tests on 21 metals, its reflectance near 633 nm missed the measured one by 4 percentage points in the median, but by 19 to 28 in copper, TiN and AuAl₂, and in an earlier test by 38 in VN."}, "notes": ["The spectrum is that of independent particles, without local fields or spin–orbit coupling. The free electrons' damping isn't calculated, but taken as 0.1 eV. The transitions between bands are smeared by 0.1 eV, and their lifetimes, which would smooth peaks and dips, are left out.", "A reflectance is a flat surface's at normal incidence, and the colour is that of its mirror reflection in daylight. They and ε are means over polarisations. The film is free-standing and has that mean ε, and the sunlight is AM1.5G. The sphere is far smaller than the wavelength, and a value for a range is a mean over photon energy.", "These are the figures of the magnetic order that is given, and can change much with that order. The plasma energy and colour can be far off if the moments are false.", "The lowest plasmon is taken as the first energy at which ε₁ rises through zero with an ε₂ under 2, or under 5 if that zero is sharp. The strongest peak of energy loss can lie far higher. Over 8 eV ε₁ often grazes zero, so the plasmon can be many eV wide, and another zero could have counted. Its energy hasn't been tested against measurement.", "The remaining notes are on the crystal's structure and ground state.", "r²SCAN puts the magnetic metals Cr, Fe and Co too low in energy beside many of their compounds, so one that has been made can seem unstable, most of all where that element is among its competing phases.", "r²SCAN can give a metal moments that are too large, or that the real one lacks, and can choose the wrong order."], "structure": {"cell": {"a": 4.083, "c": 17.849}, "sites": [["Co", "3a", 0, 0, 0], ["Co", "6c", 0, 0, 0.4335], ["Al", "6c", 0, 0, 0.1333], ["Al", "6c", 0, 0, 0.2923]], "relaxed_in": "r²SCAN", "starting_structure": "a calculated one from the Open Quantum Materials Database"}, "values": {"unscreened_plasma_energy_of_free_electrons_eV": 5.25, "least_unscreened_plasma_energy_over_polarisations_eV": 4.61, "polarisation_of_plasmon_and_onset": "across c", "lowest_plasmon_eV": 19.0, "interband_onset_eV": null, "reflectance_percent": {"450 nm": 46, "550 nm": 49, "633 nm": 45, "650 nm": 45}, "permittivity_at_633_nm": {"ε1": 6.9, "ε2": 15}, "interband_ε2": {"0.5 eV": 8.3, "0.75 eV": 5.8, "1 eV": 9.2, "1.25 eV": 9.4, "1.5 eV": 13, "2 eV": 15, "3 eV": 12, "5 eV": 14}, "colour_CIELAB": {"L*": 74, "a*": -4, "b*": 2, "C*": 5}, "sunlight_absorbed_by_an_opaque_piece_percent": 50, "daylight_through_a_10_nm_film_percent": 25, "width_of_hyperbolic_range_eV": 0.0, "absorption_of_a_small_sphere_in_water_um2_per_um3": {"400 to 700 nm": 14, "700 to 1350 nm": 7.8}, "mean_interband_ε2_from_800_to_2500_nm": 8.9}, "ground_state": {"method": "r²SCAN", "program": "dft", "energy_above_hull_meV_per_atom": 69, "magnetic_order": "ferromagnetic"}, "notes_on_the_results": {"notes": ["The free electrons' plasma energy is 5.25 eV (5.5 across c and 4.6 along c). The plasmon is given for light polarised across c, where the crystal conducts best. That polarisation's ε₁ first rises through zero at 1.20 eV, but with an ε₂ of 12 that is too damped to count as a plasmon. The lowest zero that is sharp, or has little loss, is the plasmon at 19.00 eV.", "Up to 8 eV, the mean ε₂ of the transitions between bands has local peaks of 18 at 2.3 eV and 15 at 5.5 eV. For light polarised across c, the ε₂ of the transitions between bands is already over 1 at 0.3 eV, the lowest energy that is looked at, so no onset is given. A clear window, in which it stays under 1 just above the plasmon, is looked for only where the plasmon lies under 5 eV.", "At 633 nm, depending on the polarisation, it reflects 46% across c and 42% along c, a contrast of 4 points.", "Between 0.5 and 5 eV, a small sphere of it in water absorbs with its most prominent peak at 1.16 eV, where its cross-section for each volume is 10 μm² per μm³ and ε is −1.7 + 12i for the polarisation that absorbs most. By 5 eV that cross-section has risen further, to 31. The sphere's plasmon needs ε₁ near −3.5 and a small ε₂.", "From 5.41 eV to 5.52 eV, ε₁ is negative for one polarisation and positive for another, and that is the widest of several such stretches. But to count as hyperbolic it has to be larger in size than ε₂ in both, and no such range is 0.05 eV wide. Within that stretch it comes nearest at 5.51 eV, where ε is −0.42 + 13i across c and 0.66 + 19i along c."]}, "run_times": {"this_property": ["r²SCAN single point with independent-particle optics (7 atoms, 1,323 k-points, 78 bands, k·p interpolation between the k-points, spin-polarised): 1.8 min on 4 vCPUs (AMD EPYC)."]}}